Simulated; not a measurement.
{"formula": "CsMo3O8", "space_group": "P-3m1", "property": "orbital make-up of the electronic states", "method": {"name": "r²SCAN+U (U = 2.7 eV on Mo), with Löwdin's projections of the states", "program": "our DFT code", "known_error": "In our tests on eleven compounds of Cr to Ni, VASP's U, which acts on other orbitals than our DFT code's, gave the d states 1 to 9 points more of the valence edge, in one made the lowest empty state another band's, and moved the d states' centre up by up to 0.4 eV and the anion's p down by up to 0.6 in the five where those were compared, while another choice of orbitals often changes a share by 10 to 60% of itself."}, "notes": ["Our DFT code projects the states on free atoms' orbitals, made orthogonal by Löwdin's method, and our own script averages over energy, so counts and shares are approximate.", "A shell's centre is the mean energy of the middle 80% of its filled states, over all its element's atoms, and its marks are the means around their 10% and 90% points. Its count includes its share of the bonds, so a formally empty shell has one too.", "What a shell has below the lowest energy that is counted, as in the 2s bands of N, O and F, is left out, so its count can be short.", "Energies are from the valence-band top, and states are counted down to −12 eV, or −17 for Cs 5p. A shell may have gaps between its marks, so its centre is a mean and needn't be a level. Weight in a distant band can pull a mark far out, and the centre too.", "The U lowers the filled states of the shell that it acts on and raises the empty ones, so these figures depend on its size.", "The shares of the highest filled and the lowest empty state are means over any states that are degenerate with them. Those within 0.3 eV can differ, since a flatter band nearby can outweigh that state.", "The rest of the states lies in shells that aren't named, such as most elements' outer s, or in no orbital, as between the atoms. Most metals' empty p shells aren't projected on, so their neighbours' counts and shares take in part of that weight.", "The empty d shell of Cs isn't projected on, so the other atoms' shares take in part of that weight.", "These states are calculated without spin–orbit coupling, which would split Cs 5p.", "The remaining notes are on the crystal's structure and ground state.", "The gap in r²SCAN+U may be too narrow, but a U on Mo or W can also open a gap in a crystal that is really a metal.", "r²SCAN+U can choose the wrong magnetic order, or give one to a crystal that really has none."], "caution": "The crystal's structure or ground state is in some doubt; see the notes after the results.", "structure": {"cell": {"a": 5.842, "c": 8.045}, "sites": [["Cs", "1a", 0, 0, 0], ["Mo", "1b", 0, 0, 0.5], ["Mo", "2d", "1/3", "2/3", 0.2777], ["O", "2d", "1/3", "2/3", 0.0633], ["O", "6i", 0.1662, 0.8338, 0.3472]], "relaxed_in": "r²SCAN+U (U = 2.7 eV on Mo)", "starting_structure": "a calculated one from the Open Quantum Materials Database"}, "values": {"filled_shells": {"Cs 5p": {"electrons_per_atom": 6.0, "centre_eV": -7.32, "lower_mark_eV": -7.5, "upper_mark_eV": -6.2}, "Mo 4d": {"electrons_per_atom": 3.6, "centre_eV": -4.55, "lower_mark_eV": -6.3, "upper_mark_eV": -0.3}, "O 2p": {"electrons_per_atom": 4.8, "centre_eV": -3.73, "lower_mark_eV": -6.0, "upper_mark_eV": -2.2}}, "shares_within_0.3_eV_of_the_valence_band_top_percent": {"Mo 4d": 61, "O 2p": 36, "the rest": 3}, "shares_within_0.3_eV_of_the_conduction_band_bottom_percent": {"Mo 4d": 69, "O 2p": 25, "the rest": 6}, "shares_of_the_highest_filled_state_percent": {"Mo 4d": 60, "O 2p": 37, "the rest": 3}, "shares_of_the_lowest_empty_state_percent": {"Mo 4d": 73, "O 2p": 21, "the rest": 6}}, "ground_state": {"method": "r²SCAN+U", "program": "our DFT code", "energy_above_hull_meV_per_atom": 0, "magnetic_order": "antiferromagnetic"}, "notes_on_the_results": {"notes": ["The highest energy at which Cs 5p holds most of the states is −7.26 eV, and the next band begins 0.70 eV above that.", "The remaining notes are on the crystal's structure and ground state.", "A non-collinear magnetic order, of which none was calculated, is likely to be lower."]}, "run_times": {"this_property": ["Our DFT code, r²SCAN+U single point with density of states (24 atoms, 5×5×5 k-mesh, 11×11×11 k-mesh for the density of states, spin-polarised): 10 min on 16 vCPUs (Intel Xeon)."]}}